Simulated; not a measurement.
{"formula": "CoSn", "space_group": "P6/mmm", "property": "surface energy and work function", "of": {"face": "(0 0 0 1)", "termination": "half a plane of Sn, with Co3Sn at 2.15 Å beneath it as cut"}, "method": {"name": "r²SCAN on a slab", "program": "dft", "known_error": "In our r²SCAN tests on four faces of Fe and Ni, work functions were 0.25 to 1.0 eV too low, and Fe's mean surface energy matched measurement; other magnets' are untested."}, "notes": ["The slab was started in the crystal's magnetic order, and no other was tried at the face.", "The surface stress is rough: in our test on one face of a metal, it went from 0.8 to 1.9 N/m with the mesh and the thickness.", "The moments are sizes, for each element's outermost atoms, however deep those lie. Each is within a sphere whose radius is about 0.4 of its atom's shortest bond, so a change in that bond at the face changes the value by that alone.", "The cut leaves half of one plane on each side, and a face that ends in a whole plane can have very different values.", "The cut breaks 25.1 Co–Sn (2.63 Å) and 4.2 Sn–Sn (3.03 Å) bonds per nm², for the two new faces together.", "The slab is bare and stoichiometric. A learned potential (PET-OMat) chose its cut and starting positions, from which r²SCAN relaxed it. A reconstruction may have been missed, and no other thickness was tried.", "The values leave out spin–orbit coupling.", "The remaining notes are on the crystal's structure and ground state.", "r²SCAN puts the magnetic metals Cr, Fe and Co too low in energy beside many of their compounds, so one that has been made can seem unstable, most of all where that element is among its competing phases. r²SCAN puts grey tin, the reference for Sn, about 0.1 eV per atom too far below white tin, the metal (against the real difference in Mehl et al., arXiv:2010.07168). So a metal's formation energy can be about 0.1 eV too high for each Sn atom, as our fit to measured intermetallics also finds, with a wide scatter. That changes its energy above the hull only where elemental Sn is a competing phase.", "r²SCAN can give a metal moments that are too large, or that the real one lacks, and can choose the wrong order."], "caution": "The crystal's structure or ground state is in some doubt; see the notes after the results.", "structure": {"cell": {"a": 5.256, "c": 4.289}, "sites": [["Co", "3f", 0.5, 0, 0], ["Sn", "1a", 0, 0, 0], ["Sn", "2d", "1/3", "2/3", 0.5]], "relaxed_in": "r²SCAN", "starting_structure": "a calculated one from the Materials Project", "slab": {"atoms": 48, "thickness_A": 17.2, "surface_cell": {"a": 5.3, "b": 9.03, "gamma": 91.6}}}, "values": {"surface_energy_J_per_m2": 1.09, "work_function_eV": 4.57, "tensile_surface_stress_averaged_over_directions_N_per_m": 1.9, "outer_atoms_move_out_from_slab_middle_A": {"Sn": 0.02}, "moment_within_spheres_of_topmost_atoms_μB": {"Co": {"least": 1.08, "greatest": 1.64}}, "their_moment_within_spheres_in_the_crystal_μB": {"Co": 1.1}}, "ground_state": {"method": "r²SCAN", "program": "dft", "energy_above_hull_meV_per_atom": 52, "magnetic_order": "antiferromagnetic"}, "notes_on_the_results": {"notes": ["Another cut of this face gives 1.06 J/m², as the mean of its two sides.", "The remaining notes are on the crystal's structure and ground state.", "Learned potentials relaxed some other structures of this formula and put them higher, and DFT didn't calculate them, so one may still be lower.", "A non-collinear magnetic order, of which none was calculated, is likely to be lower.", "In its magnetic order, a distortion strains the crystal by up to 1.6% and shifts atoms by up to 0.02 Å, which is averaged out in the structure that is given."]}, "run_times": {"this_property": ["The learned potential PET-OMat, first guess at the structure, which DFT may not use (12 atoms): 9 s on 4 vCPUs (Intel Xeon).", "The learned potential PET-OMat, screening and relaxations of candidate slabs, 3 runs (at most 96 atoms): from 48 s (1 face) to 2.2 min (12 faces) on 16 vCPUs (Intel Xeon), summing to 3.8 min.", "r²SCAN relaxation in a fixed cell, with its SCF unconverged, 4 runs (spin-polarised, cell with vacuum): from 15 min (36 atoms, 35 k-points) to 62 min (48 atoms, 21 k-points) on 16 vCPUs, summing to 2.0 h.", "r²SCAN relaxation in a fixed cell, 3 runs (spin-polarised, cell with vacuum): from 42 min (24 atoms, 49 k-points, 5 steps) to 4.0 h (48 atoms, 21 k-points, 13 steps) on 16 vCPUs (AMD EPYC), summing to 5.9 h.", "r²SCAN relaxation in a fixed cell, 3 runs (spin-polarised, cell with vacuum): from 67 min (36 atoms, 35 k-points, 5 steps) to 3.7 h (48 atoms, 21 k-points, 6 steps) on 32 vCPUs, summing to 6.1 h.", "r²SCAN single point, with its SCF unconverged, 5 runs (spin-polarised): from 9.0 min (12 atoms, 1,155 k-points) to 45 min (36 atoms, 77 k-points, cell with vacuum) on 16 vCPUs (AMD EPYC), summing to 1.8 h.", "r²SCAN single point, with its SCF unconverged, 2 runs (48 atoms, 55 k-points, spin-polarised, cell with vacuum): 47 min to 1.7 h each on 32 vCPUs (AMD EPYC).", "r²SCAN single point, 7 runs (spin-polarised): from 12 min (12 atoms, 1,155 k-points) to 60 min (36 atoms, 77 k-points, cell with vacuum) on 32 vCPUs, summing to 3.7 h.", "r²SCAN single point, 4 runs (12 atoms, spin-polarised): from 61 s (968 k-points) to 4.7 min (1,155 k-points) on 16 vCPUs (AMD EPYC), summing to 10 min.", "r²SCAN single point, out of memory (48 atoms, 55 k-points, spin-polarised, cell with vacuum): 5 s on 32 vCPUs (AMD EPYC).", "Together these used 554 vCPU-hours.", "These runs were for 6 cuts of its faces together."]}}